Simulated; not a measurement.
{"formula": "Ba2Ag5Ga3", "space_group": "P-4m2", "property": "plasma frequency and Fermi velocity", "method": {"name": "r²SCAN", "program": "The DFT code and BoltzTraP2 26.3.1", "known_error": "In our tests on 28 metals, its plasma frequencies missed the measured ones by 13% in the median and were mostly too high, most of all in the magnets Fe and FeSn, at 1.7 and 2.6 times the measured."}, "notes": ["BoltzTraP2 interpolated the bands from 550 irreducible k-points. The sums over the Fermi surface are at 300 K, without spin–orbit coupling. The plasma frequency is Drude's, unscreened. All electrons are taken to have one mean free path λ, which isn't calculated. Correlations that make electrons heavier are left out."], "values": {"plasma_frequency_eV": 4.06, "rms_fermi_velocity_1e5_m_per_s": 6.46, "resistivity_times_mean_free_path_1e-16_ohm_m2": 20.2, "lowest_plasma_frequency_eV": 2.9, "highest_plasma_frequency_eV": 4.53, "resistivity_times_mean_free_path_along_best_axis_1e-16_ohm_m2": 16.5, "resistivity_times_mean_free_path_along_worst_axis_1e-16_ohm_m2": 37.1}, "structure": {"cell": {"a": 4.566, "c": 11.342}, "sites": [["Ba", "2g", 0, 0.5, 0.2532], ["Ag", "1a", 0, 0, 0], ["Ag", "1b", 0.5, 0.5, 0], ["Ag", "1c", 0.5, 0.5, 0.5], ["Ag", "2g", 0, 0.5, 0.8572], ["Ga", "1d", 0, 0, 0.5], ["Ga", "2g", 0, 0.5, 0.6231]], "relaxed_in": "r²SCAN", "starting_structure": "a calculated one from the Alexandria database"}, "ground_state": {"method": "r²SCAN", "program": "dft", "energy_above_hull_meV_per_atom": 24, "magnetic_order": "none"}, "notes_on_the_results": {"notes": ["The plasma frequency is 4.53 eV in the ab plane and 2.90 along c, with a root mean square of 4.06. On their own k-mesh, these sums have 0.36 states per eV and atom at the Fermi level.", "The resistivity times λ is 16.5 × 10⁻¹⁶ Ω m² in the ab plane and 37.1 along c, with a harmonic mean of 20.2."]}, "run_times": {"this_property": ["r²SCAN single point with band energies (10 atoms, 196 k-points, bands at 40 k-points): 25 s on 4 vCPUs (AMD EPYC).", "r²SCAN single point with band energies, 6 runs (10 atoms, 196 k-points): from 14 s (bands at 93 k-points) to 44 s (bands at 320 k-points) on 16 vCPUs, summing to 3.1 min.", "BoltzTraP2, band interpolation and Boltzmann transport, 4 runs (10 atoms, 6 bands): from 5 s (40 irreducible k-points) to 6 s (550 irreducible k-points) on 4 vCPUs (AMD EPYC), summing to 23 s.", "Together these used 54 vCPU-minutes."]}}